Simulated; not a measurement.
{"fragment": "CH3", "formula": "CH3", "covered_by": "(Cp)*, 3 in the cell, or 1.9 a nm²", "abbreviations": {"Cp": "cyclopentadienyl, C5H5"}, "face": "CoSi(100)", "about": "Part of a network of reactions for the thermal atomic layer deposition of CoSi on itself. The slab was cut from the crystal at rev-vdW-DF2's lattice (a = 4.419 Å), and is 7.5 Å thick, with its lowest 50% of atoms held and Co and Si outermost. In rev-vdW-DF2 it had the lowest surface energy, by only 1 to 3%, of 29 endings of 6 low-index faces that aren't polar, each in its smallest cell, at chemical potentials midway between those of the film's equilibria with its two neighbouring solids. In rev-vdW-DF2's tests of this slab with Cl, CO and an adatom, a finer k-mesh than the energies' moved an energy of adsorption by up to 0.008 eV (0.5%), a wider cell (where the site was the same) by 0.005 eV (0.3%), and more held layers by 0.01 eV (0.7%), where the percentages are of those energies' mean size. The clean slab has no moment in rev-vdW-DF2, but r²SCAN+rVV10 has a magnetic state that is 20 meV an atom lower, which isn't used.", "method": "Plane-wave PAW DFT in our DFT code. rev-vdW-DF2 made the structures and vibrations, from starts that learned potentials proposed, and r²SCAN+rVV10, optB88-vdW and RPBE are single points on those structures. optB88-vdW is close kin to rev-vdW-DF2, so their agreement shows little. RPBE has no dispersion, so it binds large fragments too weakly, to the slab and to each other. A star marks what is adsorbed. Energies are electronic, with no zero-point energy unless they say so. PET-MAD ran with D3 dispersion. The slab is Co64Si64, with its lowest 64 atoms held, in a cell of 1.56 nm² by 22.5 Å, with a dipole correction. Its k-mesh is 2×2 shifted for structures and 2×2 shifted for energies, which are extrapolated from a Gaussian smearing of 0.2 eV. Each energy had a search for lower electronic states. rev-vdW-DF2's also tested for a magnet, and the other methods have spin only where it found one. In a bond or a structure the slab's atoms are marked (s) and the layer's (l), and z is from the slab's highest atom under the layer alone. Atoms count as bonded within 1.22 times the sum of their covalent radii plus 0.1 Å, and hollows of different stacking aren't told apart. Wavenumbers are with the slab held still, so by the reduced mass the stretch of a bond to one of its atoms is too low, by up to about half where that atom is much the lighter. The layer is held still too, so the stretch of a heavy atom's bond to one of its light atoms can be several times too low. The layer's copies are spectators, and whatever the equation names is added to them. Every structure has that same count, which stay whole on the slab but are arranged anew, and its energy is taken against the layer alone, as its own search arranged it, which needn't be the lowest way. What is added can squeeze the spectators into the rest of a small cell, which can cost more than on a wide face at this coverage. Only a metal atom that is added, bare or in a complex, may bond to spectators, and not if one of its ligands is their like. Any other bond to one counts as another species, and so as another step. Whether such a layer would form, or last at a process's temperature, isn't tested here.", "the_layer_alone_in_rev-vdW-DF2": {"copies_by_their_bonds": {"C to 1 Co (×2); C to 1 Si": 3}}, "known_errors": ["Against 9 binding energies of H, O and small molecules on Ru, Rh and Ir, derived from measurements, the mean absolute error was 0.33 eV (29% of the mean size) in rev-vdW-DF2, 0.49 (43%) in r²SCAN+rVV10, 0.33 (29%) in optB88-vdW and 0.29 (25%) in RPBE. In rev-vdW-DF2, all of them were too strong. RPBE's error is mostly that of NH₃ and two alkanes, which it binds too weakly or not at all. In rev-vdW-DF2, 7 differences between them of over 0.2 eV (0.61 on average) were 25% off, and 100% had the right sign. So rev-vdW-DF2 missed our pass mark (0.2 eV and 25%, with differences under 50% off and 85% right in sign). Trends between faces are barely tested. No measured case had a halogen, a precursor or a large ligand, or was on Mo or a compound.", "That check is of clean faces. Among spectators only two values were checked, water's binding among O on Ru and CO's barrier to burning among O on Rh (with 0.44 of a layer, against the measured 0.5), and the mean absolute error was 0.18 eV (20% of the mean size) in rev-vdW-DF2, 0.33 (37%) in r²SCAN+rVV10, 0.18 (21%) in optB88-vdW and 0.27 (30%) in RPBE. These are too few for a pass.", "A lower arrangement may exist. A fragment that is no step's reactant has seldom had such a start.", "Of 161 random states and tops on covered faces, a search twice as long from another seed found one lower by over 0.1 eV for 29 (18%), by 1.12 eV at most, and only a higher one for 25. It found one for 1 of the 2 that had none.", "In 14 random cases with no spin in the narrower cells, VASP's r²SCAN+rVV10 gave the saddles' heights over their two ends within 0.008 eV of this program's on average (1.0% of their mean size), and 0.04 eV at worst."], "search": "The learned potential PET-MAD relaxed 72 starts, and then 32 changes to the lowest. Some were set aside, as it bonded to a spectator (9 starts). Another learned potential relaxed the lowest again. DFT relaxed 4 of the proposed structures.", "reaction": "CH3(g) → CH3*", "its_energy_eV": {"covered": {"rev-vdW-DF2": -2.23, "r²SCAN+rVV10": -2.21, "optB88-vdW": -2.19, "RPBE": -1.64, "range": "0.59 eV, 29% of their mean size (0.04 eV without RPBE)", "signs": "agree"}, "clean": {"rev-vdW-DF2": -2.3, "r²SCAN+rVV10": -2.27, "optB88-vdW": -2.23, "RPBE": -1.78}}, "rise_from_the_clean_face_eV": {"rev-vdW-DF2": 0.06, "r²SCAN+rVV10": 0.06, "optB88-vdW": 0.05, "RPBE": 0.14, "range": "0.09 eV, of values near zero (0.01 eV without RPBE)", "signs": "agree"}, "in_rev-vdW-DF2": {"bonded": "C to 1 Co and 1 Si; H to 1 Co", "bonded_on_the_clean_face": "C to 1 Co and 1 Si; H to 1 Co", "bonds_to_the_slab_Å": {"C1–Si(s)": [1.93], "C1–Co(s)": [2.34], "H3–Co(s)": [1.82]}, "own_bonds_Å": {"C1–H2": 1.1, "C1–H3": 1.16, "C1–H4": 1.1}, "bader_charge_e": -0.65, "bader_charges_e": {"C1": -0.68, "H2": 0.03, "H3": -0.03, "H4": 0.03}, "work_function_eV": {"the_layer_alone": 4.33, "with_it": 4.26}, "wavenumbers_cm-1": "179 198 321 488 706 769 1272 1286 1433 2386 2972 3047", "to_the_nearest_spectators_Å": ["H4–H(l) 2.15", "H3–H(l) 2.88", "H3–H(l) 3.90"], "structure_Å": "C1 0.00 0.00 1.68; H2 0.92 0.12 2.27; H3 -0.45 1.06 1.65; H4 -0.74 -0.59 2.23; Si(s) 0.51 -0.79 -0.01; Co(s) -0.55 1.34 -0.15; H(l) -2.45 -1.89 2.33; H(l) 1.46 3.17 2.03; H(l) -2.40 4.38 2.31"}, "notes": ["Some of the clean face's values are from a cell of another width."], "run_times": ["a search for a fragment's layers with the learned potential PET-MAD (228 atoms): 5,561 s on 16 vCPUs (AMD EPYC).", "anneals by molecular dynamics, and relaxations with a learned potential, and not DFT (158 atoms): 165 s on one shared H100.", "relaxations with a learned potential, and not DFT, 2 runs (158 to 162 atoms): 1 to 2 s each on one shared H100.", "rev-vdW-DF2 relaxation of a slab in our DFT code, 8 runs (158 to 162 atoms): 172 to 473 s each on 16 vCPUs (AMD EPYC, Intel Xeon).", "rev-vdW-DF2 single point on a slab in our DFT code, with a search for lower electronic states, 5 runs (158 to 162 atoms): 40 to 4,654 s each on 16 vCPUs (AMD EPYC, Intel Xeon).", "a search for a fragment's poses with the learned potential PET-MAD (132 atoms): 286 s on 16 vCPUs (Intel Xeon).", "a search for a fragment's poses among spectators with the learned potential PET-MAD (162 atoms): 1,056 s on 16 vCPUs (Intel Xeon).", "r²SCAN+rVV10 single point on a slab in our DFT code, with a search for lower electronic states, 2 runs (158 to 162 atoms): 244 to 251 s each on 16 vCPUs (AMD EPYC).", "optB88-vdW single point on a slab in our DFT code, with a search for lower electronic states, 2 runs (158 to 162 atoms): 48 to 53 s each on 16 vCPUs (AMD EPYC).", "RPBE single point on a slab in our DFT code, with a search for lower electronic states, 2 runs (158 to 162 atoms): 31 to 53 s each on 16 vCPUs (AMD EPYC, Intel Xeon).", "rev-vdW-DF2 force constants of an adsorbate by finite differences in our DFT code (162 atoms): 1,913 s on 16 vCPUs (Intel Xeon)."]}